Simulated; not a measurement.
{"formula": "TiOs", "space_group": "Pm-3m", "property": "relaxed structure and ground state", "method": {"name": "r²SCAN+D3", "program": "dft", "in_general": "The crystal is relaxed with density functional theory in a plane-wave PAW code, using r²SCAN+D3, with spin. That is r²SCAN, a meta-GGA functional, with the D3(BJ) correction for dispersion forces. DFT starts from a learned potential's guess (PET-MAD or PET-OMat) where that lies near the starting structure, and from the starting structure too where the guess goes far. A few collinear magnetic orders are tried wherever a moment survives, and the relaxation keeps the starting symmetry unless such an order lowers it. All this is at 0 K, for perfectly ordered crystals, without zero-point energy, spin–orbit coupling or a Hubbard U. D3 adds an attraction between pairs of atoms, whose strength goes by their elements and their numbers of neighbours. It is used with Becke–Johnson damping and without its three-body term. D4 has one, but its pair terms differ too, since they depend on charges and have other fitted numbers. In the binding between layers, chains or molecules, that difference outweighed the triples in about half of 38 crystals that we compared. For some elements the pairs' strength can change abruptly with the number of neighbours, which put steps of up to 75 meV per atom in the energies of their measured crystals as we scaled the cells. Such steps turned up with Cr, Mn, Fe, Co, Ni, Ge, Mo, Tc, Ru, Pd, In, Sn, W, Re, Tl and Pb, though seldom with some of them."}, "structure": {"cell": {"a": 3.067}, "sites": [["Ti", "1a", 0, 0, 0], ["Os", "1b", 0.5, 0.5, 0.5]], "relaxed_in": "r²SCAN+D3", "starting_structure": "a measured one from the Crystallography Open Database", "before_relaxation": {"space_group": "Pm-3m", "cell": {"a": 3.08}, "sites": [["Ti", "1a", 0, 0, 0], ["Os", "1b", 0.5, 0.5, 0.5]]}}, "values": {"volume_Å3_per_atom": 14.43, "density_g_per_cm3": 13.7, "formation_energy_eV_per_atom": -0.82, "band_gap_eV": 0.0, "magnetic_order": "none"}, "measured": ["Measured at an unlisted temperature: a = 3.080 Å (Russian Metallurgy, page 147, 1971; COD 1537945). The relaxed volume is 1.3% smaller."], "notes_on_the_results": {"notes": ["Relaxed TiOs: space group Pm-3m, 2 atoms in the primitive cell, 14.43 Å³ per atom, 13.70 g/cm³", "Neighbours: Ti has 8 Os at 2.66 Å and 6 Ti at 3.07 Å. Os has 8 Ti at 2.66 Å and 6 Os at 3.07 Å.", "Formation energy: −0.820 eV per atom, from ω-Ti (space group P6/mmm; r²SCAN+D3 puts this form 22 meV per atom lower than hcp Ti) and hcp Os (space group P6_3/mmc).", "Magnetism: no moments. No lower state came from starting with parallel spins.", "Band gap (r²SCAN+D3): none, so it is a metal. Its electrons could fill whole bands, but these overlap the next by at least 1.35 eV. The density of states at the Fermi level, averaged over about 0.1 eV, is 0.17 per eV per atom."]}, "run_times": {"this_calculation": ["r²SCAN+D3 single point, 4 runs (2 atoms): from 5 s (2,048 k-points, light settings) to 7 s (2,048 k-points, spin-polarised, light settings) on 4 vCPUs (Intel Xeon), summing to 24 s.", "r²SCAN+D3 relaxation, 2 runs (2 atoms, 4 steps): 6 s (3,456 k-points) and 10 s (6,750 k-points) on 4 vCPUs (Intel Xeon).", "r²SCAN+D3 single point with band energies (2 atoms, 1,458 k-points, bands at 248 k-points): 6 s on 4 vCPUs (Intel Xeon).", "s-dftd3, D3 dispersion energies at several volumes (2 atoms): 1 s on 4 vCPUs (Intel Xeon).", "Together these used 3.1 vCPU-minutes."]}}